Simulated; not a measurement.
{"formula": "InNbO4", "space_group": "C2/m", "property": "point defect", "of": {"defect": "interstitial H"}, "method": {"name": "HSE06 supercell at one k-point, with the atoms held where r²SCAN left them after a search in PBEsol, and corrected for its size", "program": "VASP 6.6.1, with our DFT code for the band gap and the permittivities, and pydefect 0.10.1 for the correction"}, "notes": ["Charges from +1 to −3 were calculated, in a supercell of 72 atoms whose images lie 9.9 Å apart. There, at one mean-value k-point, away from Γ, VASP relaxed 17 defect structures with PBEsol, and then, with r²SCAN, the best at each charge that the defect held. A relaxation stops, often at its first step in the second functional, once it is predicted to gain under 4 meV more in the first or 8 meV in the second, and that gain is counted. One that runs out of steps may have up to 50 meV left. The size correction (after Kumagai and Oba) uses a static permittivity of 11 to 32 by axis.", "Only its likeliest places were calculated, so a lower one may have been missed.", "The remaining notes are on the crystal's structure and ground state.", "In a wide-gap oxide of Ti, V, Nb, Ta, Mo or W, the gap in r²SCAN is typically 0 to 15% below the measured edge of absorption, by our tests."], "caution": "Some of these results are doubtful; see the notes after them.", "structure": {"cell": {"a": 13.252, "b": 3.89, "c": 6.967, "beta": 107.35}, "sites": [["In", "4i", 0.1942, 0, 0.2986], ["Nb", "4i", 0.0985, 0, 0.7177], ["O", "4i", 0.0502, 0, 0.3695], ["O", "4i", 0.1312, 0, 0.9877], ["O", "4i", 0.2468, 0, 0.6472], ["O", "4i", 0.3731, 0, 0.3051]], "relaxed_in": "r²SCAN", "starting_structure": "a calculated one from the Open Quantum Materials Database"}, "values": {"stable_charges": null, "transition_levels": null}, "ground_state": {"method": "r²SCAN", "program": "our DFT code", "energy_above_hull_meV_per_atom": 45, "magnetic_order": "none"}, "notes_on_the_results": {"notes": ["VASP then ran HSE06 on five of the defect's structures and on the perfect cell, with the atoms held. Those are the states that were stable in r²SCAN or might become so, and the hybrid hasn't tested any other charge. The valence-band top is the perfect cell's highest level, moved by r²SCAN's step from its k-point to the true top, and the gap of 5.1 eV is HSE06's by our DFT code.", "Its levels in HSE06 aren't settled, since not every run finished soundly.", "Counting from the valence-band top, the study from r²SCAN's energies, in the same gap, has (+1/0) at 4.08 eV; (0/−1) at 4.26 eV; (−1/−2) at 4.56 eV; (−2/−3) at 4.69 eV. Not all of that study's levels are settled.", "These further numbers aren't settled. By HSE06's own states, at +1, 0, −1 and −2, (+1/0) lies 1.05 eV below the conduction-band bottom, and (0/−2) lies 0.36 eV below the conduction-band bottom.", "The remaining notes are on the crystal's structure and ground state.", "The crystal lies 45 meV per atom above another structure of this formula, a measured one (COD 1524100) in space group P2/c."], "on_the_method": {"known_error": "This sort of defect wasn't checked systematically, but donors' levels deeper than 0.1 eV were 0.3 eV from measured ones on average, and anion vacancies' 0.5 eV."}}, "run_times": {"this_property": ["Our DFT code, r²SCAN single point (12 atoms, 72 k-points): 7 s on 4 vCPUs (Intel Xeon).", "Our DFT code, HSE06 single point with band energies (12 atoms, 36 k-points, bands at 5 k-points): 40 s on 16 vCPUs (Intel Xeon).", "Our DFT code, r²SCAN single point with band energies (12 atoms, 135 k-points, bands at 4 k-points): 13 s on 4 vCPUs (Intel Xeon).", "Our DFT code, r²SCAN DFPT Γ-point phonons, permittivity and Born charges with their ground state (12 atoms, 72 k-points, further k-points of its own for the field's response): 22 s on 16 vCPUs (AMD EPYC).", "pydefect, finite-size charge corrections, 22 runs: 2 to 4 s each on 4 vCPUs, summing to 52 s.", "Its runs, timed or not, include those on the perfect crystal, and the semilocal search for the defect's structures."]}}